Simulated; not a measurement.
{"formula": "Ba2NiPt4Ge3", "space_group": "P-4m2", "property": "Bader charges", "method": {"name": "r²SCAN, with Bader's analysis of the density", "program": "our DFT code", "known_error": "In our tests on over 100 crystals, our DFT code's and VASP's mean charges of an element differed by 0.01 e in the median, and by about 0.3 e at most, in perchlorates, where our DFT code's match a calculation with all the electrons."}, "notes": ["Sites are numbered by element in the order of the structure's list, and are given only where an element's atoms differ by 0.05 e or more.", "A Bader charge is not an oxidation state: in a salt it's usually smaller, and in an alloy it also counts how the atoms share the space.", "Our own script averages the atoms' charges, and gives any maximum of the density on a bond between two like atoms of a non-metal or metalloid to those atoms.", "Electrons between the atoms, as in an electride, count as an atom's unless the density has a maximum there.", "The values leave out spin–orbit coupling.", "The remaining notes are on the crystal's structure and ground state.", "r²SCAN can give a metal moments that are too large, or that the real one lacks, and can choose the wrong order."], "caution": "The crystal's structure or ground state is in some doubt; see the notes after the results.", "values": {"mean_charges_e": {"Ba": 1.3, "Ni": 0.19, "Pt": -0.93, "Ge": 0.31}, "charges_of_unlike_sites_e": {"Pt1": -0.8, "Pt2": -0.8, "Pt3": -1.05}, "mean_basin_volumes_Å3": {"Ba": 23.3, "Ni": 13.8, "Pt": 23.7, "Ge": 16.5}}, "structure": {"cell": {"a": 4.462, "c": 10.269}, "sites": [["Ba", "2g", 0, 0.5, 0.2429], ["Ni", "1a", 0, 0, 0], ["Pt", "1c", 0.5, 0.5, 0.5], ["Pt", "1d", 0, 0, 0.5], ["Pt", "2g", 0, 0.5, 0.8787], ["Ge", "1b", 0.5, 0.5, 0], ["Ge", "2g", 0, 0.5, 0.6221]], "relaxed_in": "r²SCAN", "starting_structure": "a calculated one from the Alexandria database"}, "ground_state": {"method": "r²SCAN", "program": "our DFT code", "energy_above_hull_meV_per_atom": 102, "magnetic_order": "antiferromagnetic"}, "notes_on_the_results": {"notes": ["The remaining notes are on the crystal's structure and ground state.", "In its magnetic order, a distortion shifts atoms by up to 0.03 Å, which is averaged out in the structure that is given."]}, "run_times": {"this_property": ["Our DFT code, r²SCAN single point with Bader charges (20 atoms, 256 k-points, spin-polarised): 2.3 min on 16 vCPUs (AMD EPYC)."]}}